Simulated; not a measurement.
{"formula": "La2Pt4AuGa3", "space_group": "P-4m2", "property": "electric field gradients and quadrupole couplings", "method": {"name": "r²SCAN", "program": "dft", "known_error": "These runs use's own PAW data, which differ from the ground state's."}, "notes": ["The gradients are for atoms at rest. Vzz is the tensor's principal value of largest size. A coupling is the size of eQVzz/h, for the isotope's tabulated quadrupole moment Q (Stone, IAEA, INDC(NDS)-0833, 2021). A site's number counts its element's sites in the structure's order.", "Spin–orbit coupling is left out, which can move the gradients at and beside Pt and Au. In our tests it moved some heavy elements' by next to nothing, and Bi's in Bi₂Se₃ by over half."], "caution": "Some of these results are doubtful; see the notes after them.", "values": {"sites": {"La": {"Vzz_1e21_V_per_m2": 5.69, "asymmetry": 0.89, "isotope": "139La", "quadrupole_coupling_size_MHz": 28.3, "highest_NQR_line_MHz": 5.55}, "Pt1": {"Vzz_1e21_V_per_m2": -0.12, "asymmetry": 0.0}, "Pt2": {"Vzz_1e21_V_per_m2": 0.69, "asymmetry": 0.0}, "Pt3": {"Vzz_1e21_V_per_m2": -20.8, "asymmetry": 0.31}, "Au": {"Vzz_1e21_V_per_m2": -2.61, "asymmetry": 0.0, "Vzz_axis": "along c", "isotope": "197Au", "quadrupole_coupling_size_MHz": 34.6, "highest_NQR_line_MHz": 17.3}, "Ga1": {"Vzz_1e21_V_per_m2": -5.97, "asymmetry": 0.0, "isotope": "69Ga", "quadrupole_coupling_size_MHz": 24.7, "highest_NQR_line_MHz": 12.3}, "Ga2": {"Vzz_1e21_V_per_m2": -5.16, "asymmetry": 0.04, "isotope": "69Ga", "quadrupole_coupling_size_MHz": 21.3, "highest_NQR_line_MHz": 10.7}}}, "structure": {"cell": {"a": 4.16, "c": 11.42}, "sites": [["La", "2g", 0, 0.5, 0.2552], ["Pt", "1a", 0, 0, 0], ["Pt", "1b", 0.5, 0.5, 0], ["Pt", "2g", 0, 0.5, 0.6578], ["Au", "1c", 0.5, 0.5, 0.5], ["Ga", "1d", 0, 0, 0.5], ["Ga", "2g", 0, 0.5, 0.8749]], "relaxed_in": "r²SCAN", "starting_structure": "a calculated one from the Alexandria database"}, "ground_state": {"method": "r²SCAN", "program": "dft", "energy_above_hull_meV_per_atom": 27, "magnetic_order": "none"}, "notes_on_the_results": {"notes": ["At Au, a coarser mesh of k-points changes the gradient by 6%.", "By Löwdin's projections in the DFT code, Au's d orbitals hold 9.63 electrons, and dxy + dx²−y² − (dxz + dyz)/2 − dz² is −0.01, with z along the axis of Vzz. These counts move charge from anions to cations, so they compare only between sites with like neighbours, and to about 0.03 electron. A positive imbalance makes Vzz more positive, but uneven p orbitals, which aren't counted, often outweigh it.", "The gradient at Pt1, Pt2 and Pt3 is what is left of large parts that cancel.", "The gradient at Au is less sure than the known error says. Those of linear gold(I) were 11 to 38% too small, and those of square-planar gold(III) up to 1.9 mm/s off, most of all where the measured one is near zero.", "At La, Pt1, Pt2, Pt3, Ga1 and Ga2, a coarser mesh of k-points may change the gradient by up to a quarter, or by 0.04 × 10²¹ V/m² where it is small.", "We haven't compared a gradient at Pt1, Pt2 and Pt3 with measurement, so the known error doesn't cover it.", "Where the asymmetry is near 1, Vzz's sign and axis say little."]}, "run_times": {"this_property": ["r²SCAN single point with electric field gradients (10 atoms, 1,960 k-points): 2.1 min on 4 vCPUs (Intel Xeon).", "r²SCAN single point with electric field gradients on a coarser k-mesh as a check (10 atoms, 968 k-points): 73 s on 4 vCPUs (Intel Xeon).", "r²SCAN single point (10 atoms, 432 k-points): 59 s on 4 vCPUs (Intel Xeon).", "Together these used 17 vCPU-minutes."]}}